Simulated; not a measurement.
{"formula": "K2LiGa3F12", "space_group": "R-3m", "property": "spin–orbit splittings at the band edges", "method": {"name": "r²SCAN with spin–orbit coupling", "program": "dft", "known_error": "In our tests on 11 semiconductors with no atom heavier than tellurium, r²SCAN's split-off energies were typically 5% under the measured ones (in Carrier and Wei, arXiv:cond-mat/0403409), while its gaps are usually too narrow, and its spin splittings have had only one test against measurement (Sakano et al., arXiv:1205.3005)."}, "notes": ["The bands, and so the gap, were made self-consistent with spin–orbit coupling, with no atom moved.", "The crystal has an inversion, which with time reversal keeps every level twofold, so no band's spins are split.", "Coordinates of k are in the reciprocal axes of the conventional cell.", "The remaining notes are on the crystal's structure and ground state.", "The gap of a halide in r²SCAN is typically 25 to 35% too narrow, by our tests."], "structure": {"cell": {"a": 7.209, "c": 17.098}, "sites": [["K", "6c", 0, 0, 0.3528], ["Li", "3a", 0, 0, 0], ["Ga", "9d", 0.5, 0, 0.5], ["F", "18h", 0.1284, 0.8716, 0.188], ["F", "18h", 0.137, 0.863, 0.9377]], "relaxed_in": "r²SCAN", "starting_structure": "a calculated one from the Alexandria database"}, "values": {"r²SCAN_gap_without_the_coupling_eV": 6.36, "r²SCAN_gap_with_the_coupling_eV": 6.36, "valence_top_at": "near k = (0.25, 0, 1.33)", "conduction_bottom_at": "Γ", "valence_spin_splitting_meV": 0, "valence_spin_splitting_coefficient_α_eV_Å": 0, "conduction_spin_splitting_meV": 0, "conduction_spin_splitting_coefficient_α_eV_Å": 0}, "ground_state": {"method": "r²SCAN", "program": "dft", "energy_above_hull_meV_per_atom": 27, "magnetic_order": "none"}, "notes_on_the_results": {"notes": ["Without the coupling, neither edge is a threefold level that lies clear of the other bands, so no split-off energy is given."]}, "run_times": {"this_property": ["r²SCAN+SOC single point with band energies (18 atoms, 50 k-points, with a search for the band edges over many further k-points): 25 s on 16 vCPUs (Intel Xeon)."]}}